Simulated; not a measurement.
{"fragment": "H2", "formula": "H2", "covered_by": "(EtCp)*, 4 in the cell, or 2.5 a nm²", "abbreviations": {"EtCp": "ethylcyclopentadienyl, C7H9"}, "face": "Rh(111)", "about": "Part of a network of reactions for the thermal atomic layer deposition of Rh on itself. The slab was cut from the crystal at rev-vdW-DF2's lattice (a = 3.811 Å), and is 6.6 Å thick, with its lowest 50% of atoms held. In rev-vdW-DF2's tests of this slab with Cl, CO and an adatom, a finer k-mesh than the energies' moved an energy of adsorption by up to 0.01 eV (0.6%), a wider cell (where the site was the same) by 0.04 eV (2.1%), and more held layers by 0.06 eV (3.0%), where the percentages are of those energies' mean size. The clean slab has no moment in rev-vdW-DF2, but r²SCAN+rVV10 has a magnetic state that is 3 meV an atom lower, which isn't used.", "method": "Plane-wave PAW DFT in our DFT code. rev-vdW-DF2 made the structures and vibrations, from starts that learned potentials proposed, and r²SCAN+rVV10, optB88-vdW and RPBE are single points on those structures. optB88-vdW is close kin to rev-vdW-DF2, so their agreement shows little. RPBE has no dispersion, so it binds large fragments too weakly, to the slab and to each other. A star marks what is adsorbed. Energies are electronic, with no zero-point energy unless they say so. PET-MAD ran with D3 dispersion. The slab is Rh100, with its lowest 50 atoms held, in a cell of 1.57 nm² by 25 Å, with a dipole correction. Its k-mesh is 2×2 shifted for structures and 3×3 for energies, which are extrapolated from a Gaussian smearing of 0.2 eV. Each energy had a search for lower electronic states. rev-vdW-DF2's also tested for a magnet, and the other methods have spin only where it found one. In a bond or a structure the slab's atoms are marked (s) and the layer's (l), and z is from the slab's highest atom under the layer alone. Atoms count as bonded within 1.22 times the sum of their covalent radii plus 0.1 Å, and hollows of different stacking aren't told apart. Wavenumbers are with the slab held still, so by the reduced mass the stretch of a bond to one of its atoms is too low, by up to about half where that atom is much the lighter. The layer is held still too, so the stretch of a heavy atom's bond to one of its light atoms can be several times too low. The layer's copies are spectators, and whatever the equation names is added to them. Every structure has that same count, which stay whole on the slab but are arranged anew, and its energy is taken against the layer alone, as its own search arranged it, which needn't be the lowest way. What is added can squeeze the spectators into the rest of a small cell, which can cost more than on a wide face at this coverage. Only a metal atom that is added, bare or in a complex, may bond to spectators, and not if one of its ligands is their like. Any other bond to one counts as another species, and so as another step. Whether such a layer would form, or last at a process's temperature, isn't tested here.", "the_layer_alone_in_rev-vdW-DF2": {"copies_by_their_bonds": {"C to 1 Rh (×5)": 4}}, "known_errors": ["Against 9 binding energies of H, O and small molecules on Ru, Rh and Ir, derived from measurements, the mean absolute error was 0.33 eV (29% of the mean size) in rev-vdW-DF2, 0.49 (43%) in r²SCAN+rVV10, 0.33 (29%) in optB88-vdW and 0.29 (25%) in RPBE. In rev-vdW-DF2, all of them were too strong. RPBE's error is mostly that of NH₃ and two alkanes, which it binds too weakly or not at all. In rev-vdW-DF2, 7 differences between them of over 0.2 eV (0.61 on average) were 25% off, and 100% had the right sign. So rev-vdW-DF2 missed our pass mark (0.2 eV and 25%, with differences under 50% off and 85% right in sign). Trends between faces are barely tested. No measured case had a halogen, a precursor or a large ligand, or was on Mo or a compound.", "That check is of clean faces. Among spectators only two values were checked, water's binding among O on Ru and CO's barrier to burning among O on Rh (with 0.44 of a layer, against the measured 0.5), and the mean absolute error was 0.18 eV (20% of the mean size) in rev-vdW-DF2, 0.33 (37%) in r²SCAN+rVV10, 0.18 (21%) in optB88-vdW and 0.27 (30%) in RPBE. These are too few for a pass.", "A lower arrangement may exist. A fragment that is no step's reactant has seldom had such a start.", "Of 161 random states and tops on covered faces, a search twice as long from another seed found one lower by over 0.1 eV for 29 (18%), by 1.12 eV at most, and only a higher one for 25. It found one for 1 of the 2 that had none.", "In 14 random cases with no spin in the narrower cells, VASP's r²SCAN+rVV10 gave the saddles' heights over their two ends within 0.008 eV of this program's on average (1.0% of their mean size), and 0.04 eV at worst."], "search": "The learned potential PET-MAD relaxed 56 starts, and then 32 changes to the lowest. The starts brought the free molecule down onto the layer or into a hole in it, or took its poses from the clean face, so a lower form may lie behind a barrier. Some were set aside, as it broke up (11 starts); it bonded to a spectator (1 start). Another learned potential relaxed the lowest again. DFT relaxed 5 of the proposed structures.", "reaction": "H2(g) → H2*", "its_energy_eV": {"covered": {"rev-vdW-DF2": -0.05, "r²SCAN+rVV10": -0.05, "optB88-vdW": -0.07, "RPBE": 0.11, "range": "0.18 eV, of values near zero (0.02 eV without RPBE)", "signs": "differ, but only by RPBE's"}, "clean": {"rev-vdW-DF2": -0.47, "r²SCAN+rVV10": -0.65, "optB88-vdW": -0.39, "RPBE": -0.22}}, "rise_from_the_clean_face_eV": {"rev-vdW-DF2": 0.42, "r²SCAN+rVV10": 0.6, "optB88-vdW": 0.32, "RPBE": 0.33, "range": "0.28 eV, 67% of their mean size (0.28 eV without RPBE)", "signs": "agree"}, "entrance": "PET-MAD pressed the molecule through the layer onto the slab and lifted it off in several ways, and DFT relaxed only the highest point of the lowest one or two, with the height of its centre held and springs that keep its bonds from stretching far, which can raise it. A point whose layer then moved by over 0.8 Å is passed over, so the easiest way in may be lower. It lay 6.3 Å from the slab, and at 0.01 eV against the free molecule in rev-vdW-DF2. So no clear barrier over the gas was seen, but the potential may hide one further in. The layer moved by up to 0.4 Å in that relaxation, so a point further in may lie higher.", "in_rev-vdW-DF2": {"bonded": "it lies clear of the slab", "bonded_on_the_clean_face": "H to 1 Rh (×2)", "bonds_to_the_slab_Å": "none, and the nearest contact is 3.70 Å", "own_bonds_Å": {"H1–H2": 0.75}, "bader_charge_e": -0.01, "bader_charges_e": {"H1": 0.0, "H2": -0.01}, "work_function_eV": {"the_layer_alone": 3.64, "with_it": 3.67}, "wavenumbers_cm-1": "37i 129 189 216 288 4245", "to_the_nearest_spectators_Å": ["H1–H(l) 2.36", "H1–H(l) 2.42", "H1–H(l) 2.73"], "structure_Å": "H1 0.00 0.00 3.31; H2 0.09 -0.06 4.06; H(l) 0.66 -2.01 2.28; H(l) 0.18 2.22 2.36; H(l) -1.67 -1.97 2.42"}, "notes": ["Some of the clean face's values are from a cell of another width.", "H2* is bound differently on the clean face (H to 1 Rh (×2)), so the two faces' values are of unlike states."], "doubts": ["Some of these results are doubtful; see the notes after them."], "notes_on_the_results": {"doubts": ["In rev-vdW-DF2 1 of 5 starts of H2* didn't stay as they were. The lowest of those became 2 H*, 0.63 eV below the given state, which may be short-lived.", "On PET-MAD 12 of 56 starts of H2* broke up, so it may split where it reaches the slab, as most of those starts put it in a ready hole in the layer. Its state is only the lowest that stayed whole.", "On PET-MAD 30 of 40 starts of H2* on the clean face broke up, so it may split as it lands. Its state is only the lowest that stayed whole."]}, "run_times": ["a search for a fragment's layers with the learned potential PET-MAD (196 atoms): 5,414 s on 16 vCPUs (AMD EPYC).", "anneals by molecular dynamics, and relaxations with a learned potential, and not DFT (164 atoms): 138 s on one shared H100.", "relaxations with a learned potential, and not DFT, 2 runs (164 to 166 atoms): 2 s each on one shared H100.", "rev-vdW-DF2 relaxation of a slab in our DFT code, 10 runs (164 to 166 atoms): 261 to 1,382 s each on 16 vCPUs (AMD EPYC, Intel Xeon).", "rev-vdW-DF2 single point on a slab in our DFT code, with a search for lower electronic states, 7 runs (164 to 166 atoms): 133 to 3,042 s each on 16 vCPUs (AMD EPYC, Intel Xeon).", "a search for a fragment's poses with the learned potential PET-MAD (102 atoms): 311 s on 16 vCPUs (AMD EPYC).", "a search for a fragment's poses among spectators with the learned potential PET-MAD (166 atoms): 1,216 s on 16 vCPUs (AMD EPYC).", "r²SCAN+rVV10 single point on a slab in our DFT code, with a search for lower electronic states, 4 runs (164 to 166 atoms): 478 to 675 s each on 16 vCPUs (AMD EPYC, Intel Xeon).", "optB88-vdW single point on a slab in our DFT code, with a search for lower electronic states, 4 runs (164 to 166 atoms): 135 to 268 s each on 16 vCPUs (AMD EPYC, Intel Xeon).", "RPBE single point on a slab in our DFT code, with a search for lower electronic states, 4 runs (164 to 166 atoms): 108 to 504 s each on 16 vCPUs (AMD EPYC, Intel Xeon).", "rev-vdW-DF2 force constants of an adsorbate by finite differences in our DFT code (166 atoms): 797 s on 16 vCPUs (Intel Xeon).", "rev-vdW-DF2 relaxation with a molecule's height held in our DFT code, with the learned potential PET-MAD choosing the steps, 2 runs (166 atoms): 270 to 346 s each on 16 vCPUs (Intel Xeon)."]}